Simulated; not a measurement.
{"formula": "Cu2HgSiSe2S2", "space_group": "C2", "property": "infrared spectrum", "method": {"name": "r²SCAN, from the harmonic vibrations at Γ and the Born charges", "program": "dft", "known_error": "In our tests of r²SCAN on 200 measured infrared and Raman lines of 41 crystals, half of the frequencies were within 1.6% and nine in ten within 7%, soft ones worst, but no intensity was compared with a measurement."}, "notes": ["By symmetry, the optical modes are 10A + 11B, seen in both Raman and infrared spectra.", "Only a few kinds of bond are examined in naming a mode's motion, so it may also stretch others.", "The lines are at their harmonic, transverse frequencies. Stability away from Γ wasn't calculated. Intensities are areas, averaged over directions and for a mole of the formula as it's written. A relative one has the largest as 100. Brackets give the direction of the field that is absorbed. Only the main shares of the kinetic energy are given.", "The values leave out spin–orbit coupling.", "The remaining notes are on the crystal's structure and ground state.", "r²SCAN puts Cu's and Ag's filled d levels too high, so such a compound's gap is typically 0.6 to 1.1 eV too narrow, and can close."], "caution": "Some of these results are doubtful; see the notes after them.", "values": {"infrared_active_lines": 21, "strongest_line_cm-1": 435, "its_intensity_km_per_mol": 607, "total_intensity_km_per_mol": 2215, "highest_polar_longitudinal_frequency_cm-1": 501, "lines": [{"frequency_cm-1": 39, "symmetry": "B (⊥ b)", "relative_intensity": 2, "raman_active": true, "kinetic_energy": "Hg 50%, Cu 28%, Se 17%"}, {"frequency_cm-1": 40, "symmetry": "A (∥ b)", "relative_intensity": 2, "raman_active": true, "kinetic_energy": "Hg 47%, Cu 30%, Se 17%"}, {"frequency_cm-1": 53, "symmetry": "B (⊥ b)", "relative_intensity": 1, "raman_active": true, "kinetic_energy": "Hg 57%"}, {"frequency_cm-1": 73, "symmetry": "A (∥ b)", "relative_intensity": 1, "raman_active": true, "kinetic_energy": "Cu 87%"}, {"frequency_cm-1": 107, "symmetry": "A (∥ b)", "relative_intensity": 0, "raman_active": true, "kinetic_energy": "Cu 76%"}, {"frequency_cm-1": 108, "symmetry": "B (⊥ b)", "relative_intensity": 2, "raman_active": true, "kinetic_energy": "Cu 77%"}, {"frequency_cm-1": 130, "symmetry": "B (⊥ b)", "relative_intensity": 13, "raman_active": true, "kinetic_energy": "Cu 60%, Se 29%"}, {"frequency_cm-1": 140, "symmetry": "A (∥ b)", "relative_intensity": 22, "raman_active": true, "kinetic_energy": "Se 40%, Cu 35%"}, {"frequency_cm-1": 147, "symmetry": "B (⊥ b)", "relative_intensity": 21, "raman_active": true, "kinetic_energy": "Se 43%, Cu 33%"}, {"frequency_cm-1": 178, "symmetry": "B (⊥ b)", "relative_intensity": 0, "raman_active": true, "kinetic_energy": "Se 77%, Cu 18%"}, {"frequency_cm-1": 179, "symmetry": "A (∥ b)", "relative_intensity": 1, "raman_active": true, "kinetic_energy": "Se 80%, Cu 15%"}, {"frequency_cm-1": 187, "symmetry": "A (∥ b)", "relative_intensity": 0, "raman_active": true, "kinetic_energy": "Se 77%, Cu 18%"}, {"frequency_cm-1": 215, "symmetry": "B (⊥ b)", "relative_intensity": 0, "raman_active": true, "kinetic_energy": "S 35%, Se 30%, Si 18%"}, {"frequency_cm-1": 254, "symmetry": "B (⊥ b)", "relative_intensity": 20, "raman_active": true, "kinetic_energy": "S 81%"}, {"frequency_cm-1": 258, "symmetry": "A (∥ b)", "relative_intensity": 8, "raman_active": true, "kinetic_energy": "S 84%"}, {"frequency_cm-1": 273, "symmetry": "B (⊥ b)", "relative_intensity": 2, "raman_active": true, "kinetic_energy": "S 89%", "motion": "stretches Cu–S"}, {"frequency_cm-1": 280, "symmetry": "A (∥ b)", "relative_intensity": 0, "raman_active": true, "kinetic_energy": "S 71%", "motion": "stretches Cu–S"}, {"frequency_cm-1": 301, "symmetry": "A (∥ b)", "relative_intensity": 8, "raman_active": true, "kinetic_energy": "S 68%, Si 17%", "motion": "stretches Cu–S"}, {"frequency_cm-1": 394, "symmetry": "B (⊥ b)", "relative_intensity": 76, "raman_active": true, "kinetic_energy": "Si 83%"}, {"frequency_cm-1": 435, "symmetry": "A (∥ b)", "relative_intensity": 100, "raman_active": true, "kinetic_energy": "Si 57%, S 41%", "motion": "stretches Si–S"}, {"frequency_cm-1": 483, "symmetry": "B (⊥ b)", "relative_intensity": 84, "raman_active": true, "kinetic_energy": "Si 63%, S 37%", "motion": "stretches Si–S"}]}, "structure": {"cell": {"a": 11.9, "b": 5.605, "c": 5.613, "beta": 117.3}, "sites": [["Cu", "4c", 0.2502, 0, 0.2799], ["Hg", "2a", 0, 0.506, 0], ["Si", "2b", 0, 0.0208, 0.5], ["Se", "4c", 0.1362, 0.79, 0.8533], ["S", "4c", 0.1277, 0.2273, 0.4072]], "relaxed_in": "r²SCAN", "starting_structure": "a calculated one from the Open Quantum Materials Database"}, "ground_state": {"method": "r²SCAN", "program": "dft", "energy_above_hull_meV_per_atom": 21, "magnetic_order": "none"}, "notes_on_the_results": {"notes": ["The second strongest line, at 483 cm⁻¹, is 84% as strong as the strongest, so a small error could make them change places.", "The Born charges, as means over directions and each element's atoms, are 0.91 for Cu, 2.78 for Hg, 2.85 for Si, −1.74 for Se and −1.99 for S. A line's dipole needn't follow from the mean Born charges, since their principal values run from 2.08 to 3.13 for Hg, from −2.79 to −0.99 for Se and from −3.32 to −1.05 for S."]}, "run_times": {"this_property": ["r²SCAN DFPT Γ-point phonons, permittivity and Born charges with their ground state (8 atoms, 240 k-points, further k-points of its own for the field's response): 2.7 min on 16 vCPUs (AMD EPYC)."]}}